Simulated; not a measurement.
{"material": "amorphous Al₀.₈P₀.₂O₁.₇ on Si", "family": "amorphous insulators on silicon, germanium and other cubic channels", "design": {"channel": "Si", "host": "Al", "guest": "P", "share": 0.2, "nitrogen": 0}, "what": "one periodic stack of amorphous Al₀.₈P₀.₂O₁.₇ and Si(001), with two interfaces", "formula": "Al40O101P10Si88", "method": "A stack is periodic, with two abrupt interfaces on Si(001), and has no native oxide, interlayer, hydrogen or fixed charge. The insulator has just enough extra anions to take the electrons of the faces' cut bonds. The insulator was melted and quenched between the faces by the learned potential PET-MAD, with every mass set to 25 u, under restraints that keep the channel whole, its back bonds free of anions, the anions apart and the film unpolarised. Then r²SCAN relaxed it for up to about eight steps at one k-point, with the channel's inner planes held, and lined up the two sides by the potentials at their atoms. The insulator's edges are medians over 6 cells of the glass alone, which PET-MAD quenched and r²SCAN relaxed. They are from PBE0 with 1/ε∞ of exact exchange, in one snapshot of PET-MAD's zero-point and 300 K vibrations. The channel's edges are HSE06's at r²SCAN's lattice, with the valence edge raised as spin–orbit coupling raises r²SCAN's. The code is our DFT code, but for the channel's lattice and spin–orbit shift and the glass's ε∞, which are VASP's.", "check_against_measurements": {"summary": "This method failed its check, against internal photoemission from one group on 12 channels and photoemission from seven groups on silicon. Between channels, a change in the insulator's conduction edge over the channel's valence edge was 0.68 eV off (root mean square), where 0.5 was allowed and predicting no change gives 0.70. A change of insulator was 0.69 eV off for electrons, against 0.64, and 0.87 for holes, against 0.92. Without silica, both were about twice as far off as predicting no change. Against internal photoemission, the conduction edges of insulators other than silica lay 0.5 eV too low on silicon, on average, and 0.5 eV too high on germanium. Barriers for holes were 0.7 eV too high on average, and Al₂O₃'s and HfO₂'s on silicon 0.9 to 2.3 eV too high. Nine of the alloy channels weren't compared, SiGe among them. The channel's gap, which the barrier for electrons subtracts, is unchecked, as are the density, the permittivity and the bonds.", "properties": {}}, "caveats": ["The potential feels no long-range field, and it sets where the ions near the interface end up, and so the interface's dipole. Melting eight pairs again in r²SCAN moved their mean barriers by up to 0.7 eV, and the standard errors leave that out.", "A stack has a gap if r²SCAN gives it over 0.3 eV at its one k-point. The others are averaged in, and the mean is unsound if they are the majority.", "By our own rule, a cell is partly crystallised if its cations' strongest Bragg peak is over half a perfect crystal's. Glassy ones have 0.15 to 0.4 of it, and some lie between.", "The hybrid's gaps of these glasses can miss those of real films by about 2 eV either way. Silica's is 9.9 eV against a measured 8.9 (Afanas'ev and Stesmans, 2000)."], "why_null": "On silicon, melts by this potential put the conduction edges of Al₂O₃, AlN and ZrO₂ 0.9 to 1.7 eV below those from internal photoemission, so such melts' barriers are left null where the cations are mostly Al or mostly Zr.", "against_photoemission": "This very pair wasn't compared. In the check's Al₂O₃ on Si, the insulator's conduction edge over the channel's valence edge is 1.37 eV below the median of 4 series of measurements (whose values span 0.6 eV), and the barrier for holes is 1.87 eV above the median of 6 series of measurements (whose values span 1.0 eV). This design may miss by another amount.", "this_stack": {"electron_barrier_ev": null, "hole_barrier_ev": null, "r2scan_gap_at_one_k_point_ev": 0.035}, "mean_of_all_stacks": {"electron_barrier_ev": null, "hole_barrier_ev": null, "percent_with_a_gap": 30.0}, "partly_crystallised": false, "strongest_bragg_peak_of_the_cations": 0.172, "mean_atom_of_the_channel_faces": {"bonds_to_insulator_anions": 2.0, "bonds_to_insulator_cations": 0.0, "bonds_along_the_face": 0.0, "share_with_under_four_bonds": 0.0}, "largest_force_left_ev_angstrom": 0.089, "quench_ps": 13.8, "structure_from_learned_potential": {"lattice_angstrom": [[10.88, 0.0, 0.0], [0.0, 10.88, 0.0], [0.0, 0.0, 32.85]], "sites_fractional": [["Si", 0.9676, 0.9876, 0.4185], ["Si", 0.2805, 0.263, 0.4163], ["Si", 0.9877, 0.4864, 0.4058], ["Si", 0.2777, 0.7778, 0.4118], ["Si", 0.4883, 0.9834, 0.4167], ["Si", 0.7765, 0.2817, 0.4143], ["Si", 0.4662, 0.4929, 0.4188], ["Si", 0.7737, 0.7662, 0.4161], ["Si", 0.1341, 0.3664, 0.3722], ["Si", 0.3856, 0.1267, 0.3733], ["Si", 0.1219, 0.8854, 0.3762], ["Si", 0.3761, 0.6301, 0.3707], ["Si", 0.6223, 0.3871, 0.3772], ["Si", 0.8694, 0.1261, 0.3731], ["Si", 0.6298, 0.8748, 0.3745], ["Si", 0.8792, 0.635, 0.37], ["Si", 0.0011, 0.2467, 0.3316], ["Si", 0.2509, 0.0049, 0.333], ["Si", 0.0079, 0.7576, 0.3312], ["Si", 0.2503, 0.5004, 0.3311], ["Si", 0.5061, 0.2558, 0.3326], ["Si", 0.7476, 0.0011, 0.3315], ["Si", 0.5063, 0.7519, 0.3313], ["Si", 0.7484, 0.5047, 0.3323], ["Si", 0.125, 0.125, 0.2898], ["Si", 0.375, 0.375, 0.2898], ["Si", 0.125, 0.625, 0.2898], ["Si", 0.375, 0.875, 0.2898], ["Si", 0.625, 0.125, 0.2898], ["Si", 0.875, 0.375, 0.2898], ["Si", 0.625, 0.625, 0.2898], ["Si", 0.875, 0.875, 0.2898], ["Si", 0.0, 0.0, 0.2484], ["Si", 0.25, 0.25, 0.2484], ["Si", 0.0, 0.5, 0.2484], ["Si", 0.25, 0.75, 0.2484], ["Si", 0.5, 0.0, 0.2484], ["Si", 0.75, 0.25, 0.2484], ["Si", 0.5, 0.5, 0.2484], ["Si", 0.75, 0.75, 0.2484], ["Si", 0.125, 0.375, 0.207], ["Si", 0.375, 0.125, 0.207], ["Si", 0.125, 0.875, 0.207], ["Si", 0.375, 0.625, 0.207], ["Si", 0.625, 0.375, 0.207], ["Si", 0.875, 0.125, 0.207], ["Si", 0.625, 0.875, 0.207], ["Si", 0.875, 0.625, 0.207], ["Si", 0.0, 0.25, 0.1656], ["Si", 0.25, 0.0, 0.1656], ["Si", 0.0, 0.75, 0.1656], ["Si", 0.25, 0.5, 0.1656], ["Si", 0.5, 0.25, 0.1656], ["Si", 0.75, 0.0, 0.1656], ["Si", 0.5, 0.75, 0.1656], ["Si", 0.75, 0.5, 0.1656], ["Si", 0.125, 0.125, 0.1242], ["Si", 0.375, 0.375, 0.1242], ["Si", 0.125, 0.625, 0.1242], ["Si", 0.375, 0.875, 0.1242], ["Si", 0.625, 0.125, 0.1242], ["Si", 0.875, 0.375, 0.1242], ["Si", 0.625, 0.625, 0.1242], ["Si", 0.875, 0.875, 0.1242], ["Si", 0.9983, 1.0, 0.0815], ["Si", 0.2478, 0.2524, 0.0822], ["Si", 0.9953, 0.5049, 0.0835], ["Si", 0.2521, 0.7484, 0.0831], ["Si", 0.4967, 0.0021, 0.0834], ["Si", 0.745, 0.254, 0.0826], ["Si", 0.4973, 0.5027, 0.0806], ["Si", 0.7489, 0.7518, 0.081], ["Si", 0.1184, 0.3797, 0.0431], ["Si", 0.3683, 0.1223, 0.0416], ["Si", 0.1288, 0.8723, 0.0421], ["Si", 0.3738, 0.6298, 0.0381], ["Si", 0.6201, 0.3769, 0.0386], ["Si", 0.8663, 0.1251, 0.0419], ["Si", 0.6214, 0.8807, 0.0415], ["Si", 0.8742, 0.6256, 0.0392], ["Si", 0.9739, 0.271, 0.0036], ["Si", 0.2628, 0.9809, 0.9977], ["Si", 0.0198, 0.7366, 0.9997], ["Si", 0.2227, 0.5183, 0.0], ["Si", 0.5078, 0.228, 0.0001], ["Si", 0.7204, 0.0251, 0.9981], ["Si", 0.481, 0.7821, 0.9979], ["Si", 0.769, 0.4799, 0.9971], ["O", 0.2004, 0.026, 0.9571], ["O", 0.3164, 0.684, 0.9189], ["O", 0.1278, 0.0473, 0.6034], ["Al", 0.8665, 0.4351, 0.7305], ["Al", 0.391, 0.4605, 0.7608], ["O", 0.3712, 0.3797, 0.4274], ["Al", 0.9795, 0.6639, 0.7757], ["Al", 0.2134, 0.1128, 0.6414], ["O", 0.4953, 0.4937, 0.8179], ["Al", 0.2221, 0.8306, 0.6733], ["O", 0.2689, 0.7251, 0.6349], ["Al", 0.7111, 0.2983, 0.508], ["O", 0.9738, 0.0152, 0.7323], ["O", 0.9857, 0.7964, 0.607], ["Al", 0.3921, 0.3926, 0.9291], ["P", 0.8355, 0.9777, 0.5489], ["O", 0.8735, 0.8732, 0.4302], ["O", 0.9758, 0.9903, 0.8177], ["Al", 0.3631, 0.8796, 0.5297], ["O", 0.7125, 0.4691, 0.5051], ["O", 0.5946, 0.2058, 0.5242], ["O", 0.681, 0.5879, 0.8779], ["O", 0.4954, 0.9923, 0.8414], ["Al", 0.2998, 0.7453, 0.8682], ["O", 0.2453, 0.6984, 0.4506], ["P", 0.6197, 0.0959, 0.7395], ["O", 0.0981, 0.7275, 0.8979], ["O", 0.0382, 0.2122, 0.966], ["Al", 0.0969, 0.1827, 0.4825], ["Al", 0.9132, 0.0649, 0.8575], ["P", 0.7673, 0.5169, 0.9057], ["O", 0.9142, 0.2303, 0.844], ["O", 0.4933, 0.8778, 0.6824], ["O", 0.7276, 0.528, 0.952], ["Al", 0.1453, 0.4829, 0.7208], ["Al", 0.0979, 0.116, 0.9285], ["O", 0.2585, 0.0791, 0.7389], ["O", 0.2147, 0.5045, 0.499], ["P", 0.9506, 0.8147, 0.652], ["O", 0.9714, 0.0334, 0.9077], ["O", 0.5511, 0.8107, 0.6116], ["O", 0.9584, 0.8171, 0.9658], ["P", 0.0815, 0.4769, 0.4875], ["O", 0.3111, 0.496, 0.637], ["Al", 0.2585, 0.7459, 0.7713], ["Al", 0.2679, 0.1862, 0.7799], ["O", 0.8458, 0.3153, 0.5392], ["O", 0.4361, 0.2743, 0.961], ["O", 0.7561, 0.008, 0.5108], ["O", 0.8767, 0.3512, 0.7744], ["O", 0.7096, 0.6828, 0.4498], ["O", 0.1622, 0.6005, 0.6845], ["O", 0.5428, 0.0317, 0.4581], ["P", 0.741, 0.7079, 0.756], ["O", 0.7052, 0.021, 0.7136], ["O", 0.0895, 0.7886, 0.77], ["O", 0.9013, 0.6836, 0.6613], ["O", 0.8462, 0.5921, 0.7501], ["Al", 0.4776, 0.655, 0.917], ["Al", 0.1894, 0.3449, 0.8719], ["O", 0.4994, 0.502, 0.9248], ["Al", 0.3244, 0.623, 0.4891], ["Al", 0.7599, 0.2613, 0.8597], ["Al", 0.4605, 0.3481, 0.8354], ["O", 0.0639, 0.8444, 0.6778], ["O", 0.9796, 0.6306, 0.8288], ["O", 0.5964, 0.255, 0.8427], ["Al", 0.9473, 0.2217, 0.5694], ["O", 0.0481, 0.5479, 0.447], ["Al", 0.1246, 0.5477, 0.8278], ["O", 0.7602, 0.8811, 0.5721], ["O", 0.5416, 0.4439, 0.7409], ["O", 0.1056, 0.2129, 0.7707], ["O", 0.8795, 0.3906, 0.4178], ["O", 0.1062, 0.5725, 0.6113], ["Al", 0.9837, 0.2782, 0.663], ["Al", 0.9786, 0.9096, 0.7739], ["O", 0.1485, 0.2085, 0.891], ["O", 0.1199, 0.6259, 0.9801], ["O", 0.7676, 0.9721, 0.9564], ["O", 0.8505, 0.0917, 0.5761], ["O", 0.5158, 0.9359, 0.5368], ["O", 0.1051, 0.1757, 0.6784], ["Al", 0.3656, 0.9705, 0.7133], ["O", 0.367, 0.3135, 0.7907], ["Al", 0.8547, 0.0436, 0.6938], ["Al", 0.5983, 0.0558, 0.508], ["O", 0.3563, 0.3449, 0.8779], ["O", 0.6746, 0.6799, 0.7975], ["Al", 0.5766, 0.621, 0.8355], ["O", 0.3513, 0.8754, 0.7952], ["Al", 0.6334, 0.6058, 0.4901], ["O", 0.6239, 0.2348, 0.7266], ["O", 0.0607, 0.3423, 0.4776], ["O", 0.2365, 0.1915, 0.4558], ["Al", 0.1044, 0.0097, 0.5538], ["Al", 0.6154, 0.0906, 0.8338], ["Al", 0.1024, 0.1152, 0.7269], ["O", 0.7389, 0.2423, 0.4586], ["O", 0.1558, 0.5, 0.8838], ["O", 0.0846, 0.5399, 0.767], ["O", 0.2883, 0.8263, 0.7225], ["O", 0.7476, 0.0938, 0.8646], ["O", 0.5198, 0.3607, 0.6714], ["O", 0.2346, 0.6714, 0.8258], ["O", 0.4876, 0.0549, 0.7369], ["O", 0.2812, 0.9817, 0.666], ["O", 0.9893, 0.3029, 0.6116], ["Al", 0.9531, 0.6315, 0.6106], ["Al", 0.8858, 0.9059, 0.928], ["O", 0.8572, 0.9159, 0.6608], ["O", 0.6644, 0.0892, 0.7833], ["P", 0.5497, 0.7775, 0.657], ["O", 0.0032, 0.4079, 0.6999], ["O", 0.2873, 0.3947, 0.7165], ["O", 0.9908, 0.5233, 0.5186], ["O", 0.2346, 0.9635, 0.5278], ["O", 0.8733, 0.3751, 0.9896], ["O", 0.0632, 0.1621, 0.5338], ["Al", 0.9978, 0.2948, 0.8017], ["O", 0.9642, 0.9333, 0.5371], ["O", 0.3628, 0.7246, 0.5255], ["O", 0.8559, 0.8249, 0.8845], ["O", 0.731, 0.4188, 0.7], ["O", 0.5446, 0.7374, 0.9572], ["Al", 0.8463, 0.4785, 0.54], ["O", 0.016, 0.0712, 0.4546], ["O", 0.4794, 0.5606, 0.4651], ["O", 0.4726, 0.7087, 0.8651], ["O", 0.318, 0.2306, 0.641], ["O", 0.6163, 0.1301, 0.9885], ["O", 0.3227, 0.6016, 0.7575], ["O", 0.3801, 0.8811, 0.4253], ["O", 0.302, 0.0917, 0.8217], ["O", 0.8621, 0.1941, 0.6816], ["O", 0.6199, 0.6939, 0.5315], ["Al", 0.1739, 0.6089, 0.9228], ["Al", 0.6151, 0.8196, 0.5615], ["P", 0.6037, 0.3688, 0.708], ["O", 0.3737, 0.8836, 0.9888], ["P", 0.3593, 0.9661, 0.8306], ["O", 0.1212, 0.3801, 0.8243], ["O", 0.7642, 0.3795, 0.8954], ["O", 0.8957, 0.5695, 0.9042], ["O", 0.8581, 0.7948, 0.7711], ["Al", 0.3537, 0.3618, 0.6654], ["O", 0.2976, 0.9076, 0.8676], ["Al", 0.9541, 0.7038, 0.8763], ["O", 0.2588, 0.4653, 0.9551], ["O", 0.8432, 0.5614, 0.5831], ["P", 0.213, 0.5953, 0.6405]]}, "structure_after_r2scan": {"lattice_angstrom": [[10.88, 0.0, 0.0], [0.0, 10.88, 0.0], [0.0, 0.0, 32.85]], "sites_fractional": [["Si", 0.9664, 0.9864, 0.419], ["Si", 0.2797, 0.2619, 0.4169], ["Si", 0.9881, 0.4855, 0.4067], ["Si", 0.2785, 0.7757, 0.4125], ["Si", 0.4885, 0.9822, 0.4171], ["Si", 0.7767, 0.2809, 0.415], ["Si", 0.4655, 0.4915, 0.4196], ["Si", 0.7741, 0.7639, 0.4166], ["Si", 0.1342, 0.3661, 0.3723], ["Si", 0.3851, 0.1259, 0.3732], ["Si", 0.1218, 0.884, 0.3764], ["Si", 0.3766, 0.6278, 0.3706], ["Si", 0.622, 0.3868, 0.3771], ["Si", 0.8691, 0.1254, 0.3729], ["Si", 0.6299, 0.8733, 0.3743], ["Si", 0.8799, 0.6342, 0.37], ["Si", 0.0008, 0.2465, 0.3321], ["Si", 0.2506, 0.0038, 0.3333], ["Si", 0.0076, 0.7575, 0.3314], ["Si", 0.2502, 0.4996, 0.3313], ["Si", 0.5055, 0.2554, 0.3329], ["Si", 0.7476, 0.0002, 0.3317], ["Si", 0.5056, 0.7514, 0.3316], ["Si", 0.7487, 0.5042, 0.3326], ["Si", 0.125, 0.125, 0.2898], ["Si", 0.375, 0.375, 0.2898], ["Si", 0.125, 0.625, 0.2898], ["Si", 0.375, 0.875, 0.2898], ["Si", 0.625, 0.125, 0.2898], ["Si", 0.875, 0.375, 0.2898], ["Si", 0.625, 0.625, 0.2898], ["Si", 0.875, 0.875, 0.2898], ["Si", 0.0, 0.0, 0.2484], ["Si", 0.25, 0.25, 0.2484], ["Si", 0.0, 0.5, 0.2484], ["Si", 0.25, 0.75, 0.2484], ["Si", 0.5, 0.0, 0.2484], ["Si", 0.75, 0.25, 0.2484], ["Si", 0.5, 0.5, 0.2484], ["Si", 0.75, 0.75, 0.2484], ["Si", 0.125, 0.375, 0.207], ["Si", 0.375, 0.125, 0.207], ["Si", 0.125, 0.875, 0.207], ["Si", 0.375, 0.625, 0.207], ["Si", 0.625, 0.375, 0.207], ["Si", 0.875, 0.125, 0.207], ["Si", 0.625, 0.875, 0.207], ["Si", 0.875, 0.625, 0.207], ["Si", 0.0, 0.25, 0.1656], ["Si", 0.25, 0.0, 0.1656], ["Si", 0.0, 0.75, 0.1656], ["Si", 0.25, 0.5, 0.1656], ["Si", 0.5, 0.25, 0.1656], ["Si", 0.75, 0.0, 0.1656], ["Si", 0.5, 0.75, 0.1656], ["Si", 0.75, 0.5, 0.1656], ["Si", 0.125, 0.125, 0.1242], ["Si", 0.375, 0.375, 0.1242], ["Si", 0.125, 0.625, 0.1242], ["Si", 0.375, 0.875, 0.1242], ["Si", 0.625, 0.125, 0.1242], ["Si", 0.875, 0.375, 0.1242], ["Si", 0.625, 0.625, 0.1242], ["Si", 0.875, 0.875, 0.1242], ["Si", 0.9996, 0.9975, 0.082], ["Si", 0.25, 0.2495, 0.0824], ["Si", 0.997, 0.5015, 0.0831], ["Si", 0.2537, 0.7471, 0.0834], ["Si", 0.4984, 0.0, 0.0832], ["Si", 0.7464, 0.2514, 0.0828], ["Si", 0.4995, 0.5002, 0.081], ["Si", 0.7511, 0.7492, 0.0811], ["Si", 0.1191, 0.3722, 0.0428], ["Si", 0.3689, 0.1192, 0.0415], ["Si", 0.128, 0.8685, 0.0427], ["Si", 0.3755, 0.6262, 0.039], ["Si", 0.6212, 0.3728, 0.0391], ["Si", 0.8655, 0.1192, 0.0428], ["Si", 0.622, 0.8753, 0.0417], ["Si", 0.8735, 0.6209, 0.0387], ["Si", 0.9736, 0.2622, 0.0038], ["Si", 0.263, 0.975, 0.9985], ["Si", 0.0231, 0.7286, 0.0004], ["Si", 0.2256, 0.5131, 0.0016], ["Si", 0.5118, 0.2233, 0.0003], ["Si", 0.7215, 0.019, 0.9984], ["Si", 0.4807, 0.7763, 0.9977], ["Si", 0.7703, 0.472, 0.997], ["O", 0.1986, 0.015, 0.9578], ["O", 0.3135, 0.6809, 0.9148], ["O", 0.137, 0.0328, 0.6024], ["Al", 0.8735, 0.4098, 0.7299], ["Al", 0.4054, 0.4499, 0.7661], ["O", 0.3704, 0.3784, 0.4274], ["Al", 0.9891, 0.645, 0.7759], ["Al", 0.2191, 0.0933, 0.642], ["O", 0.4978, 0.4747, 0.8183], ["Al", 0.228, 0.8133, 0.675], ["O", 0.273, 0.7058, 0.6372], ["Al", 0.7116, 0.296, 0.509], ["O", 0.9772, 0.9998, 0.7339], ["O", 0.9884, 0.783, 0.6082], ["Al", 0.3978, 0.3895, 0.9287], ["P", 0.8351, 0.9716, 0.5494], ["O", 0.8721, 0.8725, 0.4303], ["O", 0.9764, 0.963, 0.8191], ["Al", 0.3622, 0.8775, 0.5309], ["O", 0.7143, 0.4667, 0.506], ["O", 0.5945, 0.2029, 0.5239], ["O", 0.7036, 0.5369, 0.872], ["O", 0.4872, 0.9798, 0.8484], ["Al", 0.2368, 0.7497, 0.8722], ["O", 0.248, 0.6957, 0.4512], ["P", 0.6225, 0.083, 0.7427], ["O", 0.0956, 0.7094, 0.8978], ["O", 0.0297, 0.1957, 0.9661], ["Al", 0.0967, 0.1808, 0.4833], ["Al", 0.9141, 0.0444, 0.8572], ["P", 0.7785, 0.4843, 0.9063], ["O", 0.9149, 0.2076, 0.8434], ["O", 0.5024, 0.8644, 0.6842], ["O", 0.728, 0.5121, 0.9508], ["Al", 0.1515, 0.4617, 0.7227], ["Al", 0.0939, 0.1014, 0.929], ["O", 0.2632, 0.0635, 0.7388], ["O", 0.2145, 0.5018, 0.499], ["P", 0.9557, 0.8047, 0.6533], ["O", 0.9729, 0.0124, 0.907], ["O", 0.5465, 0.805, 0.6117], ["O", 0.9652, 0.8054, 0.965], ["P", 0.0807, 0.4742, 0.4884], ["O", 0.314, 0.4764, 0.6405], ["Al", 0.2658, 0.7347, 0.7734], ["Al", 0.2744, 0.1728, 0.7792], ["O", 0.8466, 0.3117, 0.5399], ["O", 0.4414, 0.274, 0.9617], ["O", 0.7556, 0.0022, 0.5113], ["O", 0.8833, 0.3333, 0.7748], ["O", 0.7096, 0.6791, 0.4498], ["O", 0.1685, 0.5844, 0.6883], ["O", 0.5448, 0.0292, 0.4583], ["P", 0.7541, 0.68, 0.7557], ["O", 0.7116, 0.0108, 0.7172], ["O", 0.094, 0.7721, 0.7696], ["O", 0.9068, 0.6744, 0.6641], ["O", 0.8585, 0.5708, 0.7484], ["Al", 0.4767, 0.6574, 0.9129], ["Al", 0.1936, 0.3283, 0.8729], ["O", 0.4983, 0.5029, 0.9216], ["Al", 0.3238, 0.6209, 0.4906], ["Al", 0.7634, 0.2378, 0.8625], ["Al", 0.465, 0.3294, 0.8373], ["O", 0.0703, 0.8342, 0.6785], ["O", 0.9814, 0.6111, 0.8293], ["O", 0.6006, 0.2368, 0.8461], ["Al", 0.9463, 0.2163, 0.5697], ["O", 0.0457, 0.5466, 0.448], ["Al", 0.1288, 0.5292, 0.8277], ["O", 0.76, 0.8756, 0.5729], ["O", 0.5492, 0.4361, 0.7413], ["O", 0.1108, 0.1971, 0.7709], ["O", 0.8799, 0.389, 0.4171], ["O", 0.1078, 0.5541, 0.6156], ["Al", 0.9902, 0.2605, 0.6636], ["Al", 0.9821, 0.8905, 0.7738], ["O", 0.1484, 0.195, 0.8927], ["O", 0.1241, 0.6192, 0.981], ["O", 0.7717, 0.9604, 0.958], ["O", 0.8507, 0.086, 0.5763], ["O", 0.5147, 0.933, 0.5372], ["O", 0.1069, 0.1524, 0.6783], ["Al", 0.372, 0.9565, 0.7133], ["O", 0.3749, 0.2972, 0.7919], ["Al", 0.8586, 0.0321, 0.6958], ["Al", 0.5985, 0.0525, 0.5089], ["O", 0.3598, 0.3295, 0.8792], ["O", 0.6841, 0.6467, 0.7949], ["Al", 0.59, 0.597, 0.8363], ["O", 0.3536, 0.8644, 0.7975], ["Al", 0.635, 0.6027, 0.4907], ["O", 0.6347, 0.2254, 0.7349], ["O", 0.0607, 0.34, 0.4775], ["O", 0.2361, 0.1889, 0.456], ["Al", 0.1058, 0.0035, 0.5529], ["Al", 0.6125, 0.0697, 0.8382], ["Al", 0.1071, 0.0977, 0.7277], ["O", 0.7418, 0.2414, 0.4593], ["O", 0.1617, 0.485, 0.8841], ["O", 0.096, 0.5223, 0.7691], ["O", 0.2962, 0.8115, 0.7239], ["O", 0.7496, 0.0709, 0.8666], ["O", 0.5248, 0.33, 0.6753], ["O", 0.2281, 0.664, 0.827], ["O", 0.4904, 0.0498, 0.735], ["O", 0.2884, 0.9628, 0.6658], ["O", 0.9915, 0.2901, 0.6127], ["Al", 0.9569, 0.6183, 0.6138], ["Al", 0.884, 0.8887, 0.9282], ["O", 0.8634, 0.9076, 0.6616], ["O", 0.6551, 0.0632, 0.7873], ["P", 0.5635, 0.7721, 0.657], ["O", 0.0127, 0.3882, 0.7008], ["O", 0.2946, 0.3793, 0.7195], ["O", 0.9911, 0.5193, 0.52], ["O", 0.2337, 0.9602, 0.5248], ["O", 0.8762, 0.3689, 0.9904], ["O", 0.0623, 0.157, 0.5343], ["Al", 0.0021, 0.2752, 0.8025], ["O", 0.9638, 0.9274, 0.5372], ["O", 0.3607, 0.7228, 0.527], ["O", 0.8512, 0.7972, 0.8873], ["O", 0.7365, 0.3999, 0.7003], ["O", 0.5395, 0.7313, 0.9566], ["Al", 0.8466, 0.4748, 0.5418], ["O", 0.0145, 0.0715, 0.4546], ["O", 0.4796, 0.5591, 0.4655], ["O", 0.515, 0.7036, 0.8647], ["O", 0.3195, 0.2142, 0.6438], ["O", 0.6189, 0.1246, 0.9882], ["O", 0.336, 0.5912, 0.7623], ["O", 0.3799, 0.8804, 0.4245], ["O", 0.303, 0.0808, 0.8217], ["O", 0.867, 0.1833, 0.6843], ["O", 0.6196, 0.6929, 0.5313], ["Al", 0.1812, 0.5892, 0.9242], ["Al", 0.6139, 0.816, 0.5623], ["P", 0.61, 0.3516, 0.7109], ["O", 0.3739, 0.8786, 0.9899], ["P", 0.3554, 0.9545, 0.833], ["O", 0.1232, 0.3616, 0.8257], ["O", 0.7806, 0.3435, 0.9022], ["O", 0.9065, 0.541, 0.9063], ["O", 0.8622, 0.7737, 0.7704], ["Al", 0.3592, 0.343, 0.6691], ["O", 0.2781, 0.903, 0.8681], ["Al", 0.9476, 0.6772, 0.8772], ["O", 0.264, 0.4624, 0.9561], ["O", 0.8454, 0.5529, 0.5857], ["P", 0.2169, 0.577, 0.6441]]}, "definitions": "The barrier for holes is the channel's valence edge less the insulator's, and that for electrons is the insulator's conduction edge less the channel's. By our own rule, the glass's valence edge passes over one filled level for every 20 anions, which in oxides usually puts it 0.2 to 0.7 eV under the highest, and with nitrogen can put it further. Its conduction edge passes over up to as many empty levels that are spread over fewer than ten atoms.", "run_times": ["r²SCAN and HSE06 on the channel's crystal in our DFT code (8 atoms): 26 s on 16 vCPUs (Intel Xeon).", "melt, quench and vibrations of the glass with PET-MAD, 6 runs (119 atoms): 1,137 to 1,260 s each on 4 vCPUs (Intel Xeon).", "r²SCAN relaxation of the glass in our DFT code, 6 runs (119 atoms): 108 to 383 s each on 16 vCPUs (AMD EPYC, Intel Xeon).", "levels of the glass in our DFT code, once with HSE06 and twice with dielectric-dependent PBE0, 6 runs (119 atoms): 293 to 445 s each on 16 vCPUs (AMD EPYC).", "melt and quench of the insulator on the channel with PET-MAD, 10 runs (239 atoms): 562 to 1,714 s each on 16 vCPUs (AMD EPYC, Intel Xeon).", "r²SCAN relaxation of the stack in our DFT code, 10 runs (239 atoms): 91 to 303 s each on 16 vCPUs (AMD EPYC, Intel Xeon)."]}